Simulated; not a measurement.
{"formula": "Cs2PdH4", "space_group": "P4_2/mnm", "property": "Seebeck coefficient against doping and temperature", "of": {"carriers": "electrons"}, "method": {"name": "Boltzmann equation at a constant relaxation time, on HSE06's bands with spin–orbit coupling", "program": "The DFT code and BoltzTraP2 26.3.1", "known_error": "In our only tests with gaps over 1 eV in r²SCAN, on three oxides and TiCoSb, whose gaps reach 2.2 eV, it fell short of all 14 measured coefficients, typically by a third. Our tests had bands that were fitted to HSE06's levels at fewer k-points. Our checks add no k-points between the lines that a note describes, so a value can occasionally be off by several times what they show, above all where many bands cross near an edge, as in a supercell."}, "notes": ["Each mass is that of one parabolic band with as many electrons and the same conductivity or Seebeck coefficient.", "The values without an axis are for grains of all orientations side by side.", "While one sign of carrier conducts, the coefficient depends on how the relaxation time changes with energy, and not on its length. The second set of values has scattering in proportion to the density of states, which in doped crystals missed measurements by more, nearly always falling short, and sometimes had the wrong sign.", "Doping only moves the Fermi level in the static crystal's bands, which is crude at 10²¹ per cm³. Phonon drag and polarons are left out, and whether the crystal can be so doped or so heated isn't calculated.", "The remaining notes are on the crystal's structure and ground state.", "The gap in r²SCAN+rVV10 is typically 20 to 30% too narrow, by our tests."], "values": {"net_doping_per_cm3": [1e+18, 1e+19, 1e+20, 1e+21], "seebeck_coefficient_microvolt_per_K": {"300 K": [-559, -362, -181, -69], "600 K": [-670, -473, -281, -119], "900 K": [-730, -532, -336, -155]}, "seebeck_coefficient_with_scattering_by_density_of_states_microvolt_per_K": {"300 K": [-498, -302, -121, -19], "600 K": [-590, -393, -201, -56], "900 K": [-652, -454, -260, -95]}, "seebeck_coefficient_by_axis_microvolt_per_K": {"a": {"300 K": [-558, -361, -180, -73], "600 K": [-675, -477, -286, -128], "900 K": [-741, -542, -347, -169]}, "c": {"300 K": [-559, -363, -181, -67], "600 K": [-668, -470, -278, -115], "900 K": [-724, -526, -330, -148]}}, "conductivity_over_relaxation_time_1e18_per_ohm_m_s": {"300 K": [0.023, 0.23, 2.3, 19], "600 K": [0.021, 0.2, 2.0, 17], "900 K": [0.018, 0.18, 1.7, 15]}, "conductivity_over_relaxation_time_by_axis_1e18_per_ohm_m_s": {"a": {"300 K": [0.011, 0.11, 1.1, 9.4], "600 K": [0.0099, 0.099, 0.97, 8.6], "900 K": [0.0089, 0.088, 0.87, 8.0]}, "c": {"300 K": [0.047, 0.47, 4.6, 39], "600 K": [0.042, 0.42, 4.1, 34], "900 K": [0.035, 0.35, 3.5, 30]}}, "fermi_level_above_the_conduction_band_bottom_eV": {"300 K": [-0.1, -0.04, 0.03, 0.17], "600 K": [-0.27, -0.15, -0.02, 0.15], "900 K": [-0.46, -0.28, -0.1, 0.12]}, "conductivity_mass_in_electron_masses": {"300 K": [1.2, 1.2, 1.2, 1.5], "600 K": [1.4, 1.4, 1.4, 1.6], "900 K": [1.6, 1.6, 1.6, 1.8]}, "seebeck_mass_in_electron_masses": {"300 K": [1.7, 1.7, 1.7, 2.4], "600 K": [2.0, 2.0, 2.0, 2.2], "900 K": [2.1, 2.1, 2.1, 2.1]}, "highest_power_factor_over_relaxation_time_1e10_W_per_m_K2_s": {"300 K": 9.6, "600 K": 25, "900 K": 37}, "doping_at_that_power_factor_per_cm3": {"300 K": 7e+20, "600 K": 7e+20, "900 K": 9e+20}, "seebeck_coefficient_at_that_power_factor_microvolt_per_K": {"300 K": -85, "600 K": -141, "900 K": -163}, "with_a_coefficient_of_at_least_100_microvolt_per_K": {"highest_power_factor_over_relaxation_time_1e10_W_per_m_K2_s": {"300 K": 9.3}, "doping_at_that_power_factor_per_cm3": {"300 K": 4e+20}, "seebeck_coefficient_at_that_power_factor_microvolt_per_K": {"300 K": -101}}, "gap_of_these_bands_eV": 4.19}, "structure": {"cell": {"a": 6.137, "c": 8.741}, "sites": [["Cs", "4d", 0, 0.5, 0.25], ["Pd", "2a", 0, 0, 0], ["H", "4e", 0, 0, 0.1885], ["H", "4f", 0.19, 0.19, 0]], "relaxed_in": "r²SCAN+rVV10", "starting_structure": "a calculated one from the Materials Project"}, "ground_state": {"method": "r²SCAN+rVV10", "program": "dft", "energy_above_hull_meV_per_atom": 0, "magnetic_order": "none"}, "notes_on_the_results": {"notes": ["HSE06's levels were calculated at every k-point. A rough fit to them, from r²SCAN's bands, served only to choose the first of those k-points.", "The bands have a gap of 4.19 eV, against a gap of 3.18 eV in r²SCAN with spin–orbit coupling.", "Within 0.3 eV of their bottom, the conduction bands have minima at Γ (one valley) and at M (one valley, 0.21 eV higher). Valleys with a barrier of under 15 meV between them count as one. Where two bands cross, the interpolation can make the crossing look like a valley.", "The sums count the calculated bands' states within 1.2 eV of the band edges, with BoltzTraP2's limit on the Fermi function's argument (fd._FD_XMAX) set to 60. For the second set, our script finds the mean squared velocity at each energy in bins of 0.005 meV, on up to eight randomly shifted k-meshes.", "BoltzTraP2 interpolated the bands from 292 k-points that symmetry leaves distinct, and misses further points near the edges by about 1 meV. The crystal's lattice planes lie up to 8.7 Å apart, so each k-point near a band edge was put on a line of 12 across the zone, at right angles to those planes. As a check, the sums were repeated with lines of half as many, and with a Fourier series that is smoother from one line to the next, each time with other random shifts. That changes the given tables of Seebeck coefficients and conductivities by 4% or less, with a coefficient's size taken as at least 86 μV/K and at most 500.", "The highest power factor is sought among the dopings of 10¹⁷ to 10²¹ per cm³ that give the coefficient the carriers' own sign, and leave the Fermi level within 0.5 eV of the gap. At 300 K its coefficient is under 100 μV/K in size, so the carriers' own conduction of heat would leave a poor thermoelectric."]}, "run_times": {"this_property": ["r²SCAN single point, 2 runs (14 atoms): 7 s (36 k-points) and 12 s (108 k-points) on 4 vCPUs (AMD EPYC).", "r²SCAN single point with band energies, 2 runs (14 atoms, 36 k-points): 9 s (bands at 10 k-points) and 15 s (bands at 42 k-points) on 4 vCPUs (AMD EPYC).", "r²SCAN+SOC single point with band energies, 6 runs (14 atoms, 36 k-points): from 6 s (bands at 6 k-points) to 24 s (bands at 68 k-points) on 16 vCPUs (AMD EPYC), summing to 69 s.", "Gaussian-process model of a hybrid's correction to the bands, 4 runs: 1 to 2 s each on 4 vCPUs (AMD EPYC), summing to 6 s.", "HSE06+SOC single point with band energies, 3 runs (14 atoms, 18 k-points, light settings): from 47 s (bands at 15 k-points) to 83 s (bands at 19 k-points) on 16 vCPUs (AMD EPYC), summing to 3.2 min.", "HSE06+SOC single point with band energies, 2 runs (14 atoms, 18 k-points, light settings): 15 min (bands at 133 k-points) and 58 min (bands at 181 k-points) on 16 vCPUs (Intel Xeon).", "BoltzTraP2, band interpolation and Boltzmann transport, 3 runs (14 atoms, 14 bands): from 16 s (213 irreducible k-points) to 20 s (292 irreducible k-points) on 4 vCPUs (AMD EPYC), summing to 54 s.", "BoltzTraP2, band interpolation and search for valleys (14 atoms, 14 bands, 106 irreducible k-points): 3 s on 4 vCPUs (AMD EPYC).", "Together these used 21 vCPU-hours."]}}